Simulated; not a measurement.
{"series": "The residual resistivity of amorphous W–Si–N with about 10 at.% N", "what_changes": "the share of Si, in place of W", "about": "These values are gathered from the members' own records, and the series may have further members that aren't given here. A pair of members is compared in the methods that have both. The methods disagree on it if two put it in opposite orders, each by more than any stated margin, and it's otherwise too close to tell if one is within that margin. Signs are counted likewise. A percentage is null where the mean size is within the margin. Agreement between methods doesn't show that they're right.", "quantities": [{"quantity": "the residual resistivity, in µΩ·cm", "methods_and_checks": ["The Kubo–Greenwood formula on plane-wave DFT in VASP, with our own extrapolation from an added scattering rate η to none, in three glasses of about 140 atoms that a learned potential quenched, with their atoms at rest after relaxations by a learned potential and then PBEsol. The cells' scatter leaves a value unsure by several per cent or more, in all the methods alike, so close members' order is unsure. We haven't tested the size of the glass's cell, or the speed of its quench. This method missed its lab check on glasses. r²SCAN (or PBEsol, for one with moments) was off by a factor of 1.5 on average, where our limit for passing is 1.35, against the measured resistivities of 14 amorphous alloys of transition metals with Si, Al or N. It was too low for 12 of them, and sevenfold too low for the richest in Si. It also put two of Ti with Si in the wrong order, among three pairs that differ only in composition. All were of two elements, only one had N, and none had Cu, Ru, Rh, Ir, B, C, O or two transition metals."], "members": [{"member": "17.9 at.% Si", "note": "Its Si atoms have on average 0.1 N within 2.2 Å. So fast a quench keeps much of the melt's chemical order, and a real film may have more such bonds, and another resistivity.", "r²SCAN": 164.0, "PBEsol": 156.0, "LDA": 154.0}, {"member": "35.7 at.% Si", "note": "Its Si atoms have on average 0.1 N within 2.2 Å. So fast a quench keeps much of the melt's chemical order, and a real film may have more such bonds, and another resistivity.", "r²SCAN": 205.0, "PBEsol": 194.0, "LDA": 192.0}, {"member": "54.3 at.% Si", "note": "Above about 300 µΩ·cm, localisation and the functionals' too small gaps matter, so the true value may be far higher. In our lab check, glasses with 65% of Si or more came out too low, by up to sevenfold. Its Si atoms have on average 0.3 N within 2.2 Å. So fast a quench keeps much of the melt's chemical order, and a real film may have more such bonds, and another resistivity.", "r²SCAN": 307.0, "PBEsol": 281.0, "LDA": 279.0}], "agreement": {"margin": 10.0, "all methods": {"on_each_member's_sign": {"agree": 3, "disagree": 0}, "on_each_pair's_order": {"agree": 3, "disagree": 0}}, "PBEsol against r²SCAN": {"on_each_member's_sign": {"agree": 3, "disagree": 0}, "on_each_pair's_order": {"agree": 3, "disagree": 0}, "mean_difference": -15.0, "mean_absolute_difference_as_percent_of_the_mean_size": 6.7, "mean_absolute_difference_in_changes_between_members_as_percent_of_their_mean_size": 12.6}, "LDA against r²SCAN": {"on_each_member's_sign": {"agree": 3, "disagree": 0}, "on_each_pair's_order": {"agree": 3, "disagree": 0}, "mean_difference": -17.0, "mean_absolute_difference_as_percent_of_the_mean_size": 7.5, "mean_absolute_difference_in_changes_between_members_as_percent_of_their_mean_size": 12.6}}}]}